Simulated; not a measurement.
{"material": "amorphous SiO₂/largely crystalline HfO₂ with an oxide layer of 75% B and 25% La", "family": "dipole layers between amorphous silica and largely crystalline hafnia", "design": {"dopant": "B", "codopant": "La", "share": 25}, "added_cations_1e14_per_cm2": {"B": 5.44, "La": 1.81}, "method": "Learned potentials made this structure. NEP89 quenched the two films, and PET-MAD relaxed them, and then, with every mass set to 25 u, melted the middle of the stack at 5000 K, held it at 3200 K for 4.5 ps, cooled it to 1400 K in 9 ps and then to 100 K, and relaxed it. r²SCAN at 500 eV (PAW, Γ point, dipole correction) then relaxed it for up to 12 steps, towards 0.12 eV/Å. Atoms tagged 0 stayed where the potentials put them, and those tagged 2 moved as one body. The undoped stacks' and crystalline oxides' values were calculated beforehand in the DFT code, with the same PAW files. A threshold shift is the vacuum step of a blank, which is the same stack with a layer of HfO₂, less this stack's.", "check_against_measurements": "This method missed its check: for six elements, differences between mean shifts were 0.32 V off, where 0.25 was allowed and predicting no change gives 0.44. That supports a large change's direction, and not its size. The other quantities are unchecked.", "limits": "There is no silicon channel, gate metal or fixed charge, and the layer was put at the interface by hand. The potentials have no explicit long-range electrostatics. PET-MAD's energies favour large dipoles more than r²SCAN's do, so it probably exaggerates differences between layers. The slab's free faces can set its gap. The melt's height is fixed by an assumed volume for each oxide, which the added thickness mostly repeats.", "note": "This is one small glass. Its step scatters from glass to glass by 0.6 to 1.2 V, depending on the layer, so only the mean of many is a prediction. A state's shares are as the DFT code divides it among the atoms, and another division would give other shares.", "zero_of_the_shifts": "The blank only adds HfO₂ to HfO₂, which should shift nothing, yet its vacuum step lies 0.26 ± 0.05 V from that of the stack with no layer, for an unknown cause. So the zero of these shifts is unsure by about that much, and those from the blank were mostly more negative than the measured ones.", "threshold_shift_of_all_cells_V": {"mean": -0.348, "standard_error": 0.078, "cells": 126, "mean_from_the_stack_with_no_layer": -0.085}, "r2SCAN": {"vacuum_step_hafnia_less_silica_eV": -0.862, "slab_gap_eV": 4.169, "highest_filled_state_shares": {"O": 0.95, "Si": 0.0, "Hf": 0.05, "B": 0.0, "La": 0.0}, "lowest_empty_state_shares": {"O": 0.15, "Si": 0.0, "Hf": 0.06, "B": 0.01, "La": 0.78}, "threshold_shift_V": -1.066, "largest_force_left_eV_per_angstrom": 0.081, "dopants": {"B": {"effective_coordination_number": 2.92, "oxygen_bond_angstrom": 1.371, "share_of_its_oxygens_on_Si": 0.27, "share_of_its_oxygens_on_Hf": 0.4}, "La": {"effective_coordination_number": 5.01, "oxygen_bond_angstrom": 2.409, "share_of_its_oxygens_on_Si": 0.1, "share_of_its_oxygens_on_Hf": 0.6}}, "Si_O_Si_bridges": 45, "oxygens_on_one_Si": 6, "O_O_bonds": 0}, "structure_from_the_learned_potentials": {"cell_angstrom": [10.5, 10.5, 29.0], "elements": "O O O O Si O O Si Si Si O O Si O O O O Si Si O O O O O Si Si O Si O O O O O Si Si Si O Si Si Si Si O O O O O O Si O O O O O O O O O O Si Si Si O O Si O O Si O O O Si O O O O O Hf O O Hf O O O O Hf O O O O O O O Hf O Hf O Hf O O Hf O O Hf Hf Hf Hf O Hf Hf O O Hf O O Hf O O O O O O Hf Hf O Hf O O O O O Hf Hf Hf O O Hf O Hf O O Hf O O O O O O O B O O O O La O La B B O B O B O B", "tags": "10110100000110001001000101100101011111111000110110010101111011101001000121111222212212211111221112221112111221121212212121112112121222221221122211111111111111111111", "positions_angstrom": [[2.773, 7.214, 9.79], [8.428, 9.501, 7.453], [1.321, 2.501, 9.588], [1.005, 0.464, 15.306], [6.46, 1.243, 5.976], [7.207, 6.572, 11.867], [7.334, 5.438, 5.693], [0.918, 10.482, 6.491], [5.293, 10.36, 8.221], [8.407, 6.592, 6.152], [3.147, 2.494, 6.06], [9.256, 5.016, 12.355], [6.608, 7.891, 11.128], [2.041, 4.934, 6.03], [6.105, 4.55, 7.943], [6.341, 0.931, 7.569], [5.262, 10.4, 9.828], [0.314, 2.493, 8.303], [7.405, 8.448, 8.148], [1.8, 9.814, 10.312], [0.814, 1.424, 7.213], [8.409, 8.034, 5.321], [5.873, 8.886, 7.76], [4.65, 5.244, 10.093], [0.693, 5.272, 6.897], [5.315, 10.381, 11.456], [5.622, 1.409, 11.978], [3.574, 0.929, 6.105], [9.287, 2.164, 8.696], [5.368, 2.8, 9.774], [3.861, 0.274, 7.58], [3.868, 9.941, 11.998], [2.281, 0.068, 5.593], [0.552, 9.47, 9.319], [1.752, 9.657, 14.727], [1.631, 5.278, 12.032], [7.247, 4.828, 13.971], [1.223, 6.769, 9.582], [9.159, 1.368, 10.107], [7.628, 5.072, 12.411], [2.281, 10.196, 11.821], [7.872, 6.982, 7.644], [10.147, 10.115, 5.542], [5.003, 0.852, 5.306], [6.468, 9.31, 11.988], [0.152, 7.962, 9.718], [0.218, 3.897, 7.562], [6.404, 2.438, 10.973], [2.007, 1.275, 11.921], [9.927, 5.966, 6.126], [1.153, 6.205, 8.125], [5.036, 7.598, 10.903], [7.592, 0.254, 5.316], [1.57, 9.466, 13.09], [3.555, 4.084, 8.07], [7.614, 1.466, 10.496], [3.114, 5.961, 12.047], [6.941, 3.832, 11.604], [1.116, 2.402, 11.214], [6.264, 4.364, 6.311], [3.889, 6.51, 10.715], [9.802, 10.408, 9.783], [0.869, 5.644, 10.656], [4.898, 4.13, 8.984], [10.02, 2.053, 11.318], [6.743, 2.852, 5.862], [3.355, 4.049, 6.444], [1.662, 3.675, 12.024], [0.94, 9.397, 7.695], [4.732, 4.597, 5.756], [8.635, 9.6, 5.844], [7.417, 8.292, 9.78], [4.456, 9.545, 21.878], [8.149, 7.837, 20.042], [2.455, 6.726, 17.729], [5.789, 4.35, 19.882], [9.306, 4.392, 18.051], [7.225, 0.799, 23.638], [1.927, 9.543, 21.672], [0.685, 2.545, 23.26], [7.225, 7.801, 23.65], [0.531, 4.444, 19.22], [7.225, 4.294, 23.644], [4.782, 4.299, 23.686], [4.168, 0.788, 18.434], [4.782, 7.793, 23.689], [4.46, 2.547, 21.873], [0.378, 0.994, 19.734], [5.673, 0.719, 19.846], [8.426, 4.583, 19.881], [3.39, 9.917, 14.967], [5.71, 7.737, 19.47], [5.93, 2.546, 23.267], [9.704, 9.545, 21.881], [1.425, 2.275, 15.987], [5.549, 7.268, 16.833], [6.6, 2.582, 19.574], [4.783, 0.798, 23.689], [7.176, 6.054, 21.689], [5.929, 9.545, 23.27], [0.042, 9.677, 17.951], [0.733, 7.759, 19.454], [9.349, 0.864, 18.309], [0.68, 6.046, 23.263], [1.613, 2.678, 19.476], [1.396, 9.716, 19.615], [2.543, 2.022, 17.82], [3.342, 7.796, 22.158], [5.924, 6.046, 23.27], [2.926, 4.259, 20.007], [9.336, 6.024, 14.506], [8.589, 7.797, 22.171], [4.599, 4.772, 15.775], [7.175, 9.547, 21.685], [6.843, 6.023, 19.703], [4.459, 6.048, 21.87], [10.037, 4.299, 23.691], [8.284, 0.665, 20.013], [1.978, 7.799, 23.636], [2.955, 0.837, 20.062], [9.705, 6.049, 21.877], [1.868, 5.998, 19.604], [6.955, 9.465, 19.55], [7.869, 9.955, 17.731], [3.345, 4.297, 22.155], [5.341, 2.327, 17.888], [5.266, 9.664, 17.767], [1.932, 2.548, 21.672], [7.37, 6.536, 15.603], [1.978, 4.293, 23.629], [4.099, 7.95, 18.238], [3.347, 0.796, 22.155], [8.593, 4.298, 22.17], [10.038, 0.797, 23.689], [9.708, 2.549, 21.877], [0.684, 9.543, 23.262], [3.237, 7.596, 20.051], [8.595, 0.797, 22.167], [1.978, 0.794, 23.626], [1.256, 8.352, 15.526], [0.617, 7.748, 17.32], [1.929, 6.052, 21.676], [10.036, 7.794, 23.694], [7.18, 2.552, 21.683], [8.472, 4.221, 15.915], [5.412, 0.62, 15.21], [2.145, 4.266, 15.955], [10.353, 3.024, 14.961], [9.968, 5.598, 13.401], [3.386, 1.836, 15.235], [7.068, 5.57, 17.717], [8.225, 1.908, 15.344], [8.04, 2.592, 18.161], [6.163, 2.907, 15.79], [2.792, 9.544, 18.166], [6.637, 9.312, 15.922], [8.142, 5.452, 14.988], [4.026, 0.649, 15.093], [0.02, 2.534, 17.622], [6.613, 6.395, 16.723], [0.81, 5.81, 13.301], [3.37, 4.554, 15.875], [9.944, 6.204, 17.426], [9.062, 2.965, 15.329]]}, "structure_after_r2SCAN": {"cell_angstrom": [10.5, 10.5, 29.0], "elements": "O O O O Si O O Si Si Si O O Si O O O O Si Si O O O O O Si Si O Si O O O O O Si Si Si O Si Si Si Si O O O O O O Si O O O O O O O O O O Si Si Si O O Si O O Si O O O Si O O O O O Hf O O Hf O O O O Hf O O O O O O O Hf O Hf O Hf O O Hf O O Hf Hf Hf Hf O Hf Hf O O Hf O O Hf O O O O O O Hf Hf O Hf O O O O O Hf Hf Hf O O Hf O Hf O O Hf O O O O O O O B O O O O La O La B B O B O B O B", "tags": "10110100000110001001000101100101011111111000110110010101111011101001000121111222212212211111221112221112111221121212212121112112121222221221122211111111111111111111", "positions_angstrom": [[2.74, 7.192, 9.818], [8.428, 9.501, 7.453], [1.297, 2.551, 9.6], [0.697, 0.624, 15.079], [6.46, 1.243, 5.976], [7.211, 6.572, 11.74], [7.334, 5.438, 5.693], [0.918, 10.482, 6.491], [5.293, 10.36, 8.221], [8.407, 6.592, 6.152], [3.147, 2.494, 6.06], [9.173, 4.975, 12.349], [6.557, 7.9, 11.098], [2.041, 4.934, 6.03], [6.105, 4.55, 7.943], [6.341, 0.931, 7.569], [5.23, 10.387, 9.824], [0.314, 2.493, 8.303], [7.405, 8.448, 8.148], [1.797, 9.853, 10.258], [0.814, 1.424, 7.213], [8.409, 8.034, 5.321], [5.873, 8.886, 7.76], [4.613, 5.213, 10.12], [0.693, 5.272, 6.897], [5.27, 10.383, 11.448], [5.593, 1.411, 11.944], [3.574, 0.929, 6.105], [9.287, 2.164, 8.696], [5.347, 2.766, 9.72], [3.861, 0.274, 7.58], [3.826, 9.94, 12.0], [2.281, 0.068, 5.593], [0.538, 9.469, 9.306], [1.469, 9.786, 14.615], [1.511, 5.302, 12.07], [7.022, 4.93, 13.826], [1.193, 6.759, 9.588], [9.141, 1.341, 10.09], [7.55, 5.072, 12.307], [2.25, 10.239, 11.77], [7.872, 6.982, 7.644], [10.147, 10.115, 5.542], [5.003, 0.852, 5.306], [6.41, 9.302, 11.981], [0.139, 7.966, 9.713], [0.218, 3.897, 7.562], [6.387, 2.404, 10.916], [2.053, 1.33, 11.863], [9.927, 5.966, 6.126], [1.153, 6.205, 8.125], [4.984, 7.568, 10.936], [7.592, 0.254, 5.316], [1.43, 9.54, 12.977], [3.555, 4.084, 8.07], [7.59, 1.419, 10.453], [3.024, 5.934, 12.067], [6.932, 3.816, 11.485], [1.074, 2.424, 11.223], [6.264, 4.364, 6.311], [3.838, 6.472, 10.753], [9.776, 10.387, 9.748], [0.803, 5.645, 10.658], [4.898, 4.13, 8.984], [10.0, 1.997, 11.314], [6.743, 2.852, 5.862], [3.355, 4.049, 6.444], [1.516, 3.697, 12.094], [0.94, 9.397, 7.695], [4.732, 4.597, 5.756], [8.635, 9.6, 5.844], [7.386, 8.33, 9.772], [3.871, 9.672, 21.687], [7.603, 7.969, 19.849], [1.947, 6.829, 17.542], [5.238, 4.463, 19.671], [8.816, 4.52, 17.897], [6.64, 0.926, 23.446], [1.342, 9.671, 21.481], [0.1, 2.673, 23.069], [6.639, 7.929, 23.458], [-0.015, 4.562, 19.104], [6.639, 4.422, 23.453], [4.196, 4.427, 23.495], [3.667, 0.893, 18.268], [4.196, 7.921, 23.498], [3.875, 2.675, 21.682], [-0.17, 1.125, 19.544], [5.131, 0.834, 19.684], [7.864, 4.654, 19.724], [3.093, 10.035, 14.951], [5.182, 7.82, 19.272], [5.345, 2.673, 23.075], [9.118, 9.672, 21.69], [1.076, 2.418, 15.824], [5.115, 7.329, 16.635], [6.091, 2.701, 19.386], [4.198, 0.925, 23.498], [6.591, 6.182, 21.498], [5.343, 9.672, 23.079], [-0.453, 9.827, 17.732], [0.216, 7.907, 19.244], [8.841, 0.998, 18.096], [0.094, 6.173, 23.071], [1.08, 2.801, 19.303], [0.869, 9.861, 19.418], [2.055, 2.152, 17.667], [2.756, 7.923, 21.966], [5.339, 6.174, 23.079], [2.381, 4.392, 19.824], [9.076, 6.18, 14.396], [8.004, 7.925, 21.98], [4.32, 4.859, 15.443], [6.589, 9.674, 21.494], [6.298, 6.114, 19.508], [3.874, 6.175, 21.679], [9.452, 4.427, 23.5], [7.731, 0.815, 19.795], [1.393, 7.926, 23.445], [2.404, 0.963, 19.873], [9.12, 6.177, 21.686], [1.323, 6.121, 19.414], [6.421, 9.581, 19.341], [7.37, 10.078, 17.524], [2.76, 4.424, 21.963], [4.844, 2.433, 17.727], [4.777, 9.755, 17.617], [1.346, 2.676, 21.481], [7.024, 6.654, 15.451], [1.393, 4.42, 23.438], [3.585, 8.047, 18.046], [2.761, 0.923, 21.964], [8.007, 4.425, 21.978], [9.453, 0.925, 23.498], [9.122, 2.677, 21.686], [0.098, 9.671, 23.07], [2.707, 7.71, 19.857], [8.01, 0.924, 21.975], [1.393, 0.921, 23.434], [0.876, 8.51, 15.381], [0.134, 7.881, 17.133], [1.343, 6.18, 21.485], [9.45, 7.921, 23.502], [6.595, 2.679, 21.492], [8.175, 4.374, 15.772], [5.108, 0.76, 15.028], [1.872, 4.375, 15.731], [10.053, 3.223, 14.763], [9.808, 5.661, 13.381], [3.074, 1.962, 15.149], [6.613, 5.619, 17.518], [7.954, 2.068, 15.175], [7.506, 2.728, 17.919], [5.892, 3.007, 15.732], [2.291, 9.653, 17.997], [6.159, 9.352, 15.721], [7.862, 5.588, 14.858], [3.72, 0.786, 14.997], [-0.451, 2.682, 17.437], [6.2, 6.477, 16.529], [0.658, 5.888, 13.301], [3.095, 4.651, 15.586], [9.478, 6.327, 17.293], [8.774, 3.128, 15.159]]}, "run_times": ["melt and quench of 2 cells with the learned potential PET-MAD, 64 runs (164 atoms): 2,804 to 8,060 s each on 4 vCPUs (AMD EPYC, Intel Xeon).", "r²SCAN relaxation, 128 runs (164 atoms): 140 to 1,223 s each on 16 vCPUs (AMD EPYC, Intel Xeon).", "HSE06 single point, 4 runs (164 atoms): 433 to 554 s each on 16 vCPUs (AMD EPYC)."]}